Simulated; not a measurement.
{"formula": "NaZnCl3", "space_group": "C2/c", "property": "spin–orbit splittings at the band edges", "method": {"name": "r²SCAN with spin–orbit coupling", "program": "dft", "known_error": "In our tests on 11 semiconductors with no atom heavier than tellurium, r²SCAN's split-off energies were typically 5% under the measured ones (in Carrier and Wei, arXiv:cond-mat/0403409), while its gaps are usually too narrow, and its spin splittings have had only one test against measurement (Sakano et al., arXiv:1205.3005)."}, "notes": ["The bands, and so the gap, were made self-consistent with spin–orbit coupling, with no atom moved.", "The crystal has an inversion, which with time reversal keeps every level twofold, so no band's spins are split.", "The remaining notes are on the crystal's structure and ground state.", "The gap of a halide in r²SCAN+rVV10 is typically 25 to 35% too narrow, by our tests."], "caution": "Some of these results are doubtful; see the notes after them.", "structure": {"cell": {"a": 13.899, "b": 11.838, "c": 6.718, "beta": 115.52}, "sites": [["Na", "4e", 0, 0.1015, 0.25], ["Na", "4e", 0, 0.7475, 0.25], ["Zn", "8f", 0.204, 0.4164, 0.1497], ["Cl", "8f", 0.1176, 0.0781, 0.6932], ["Cl", "8f", 0.1311, 0.2562, 0.1911], ["Cl", "8f", 0.1388, 0.4323, 0.7691]], "relaxed_in": "r²SCAN+rVV10", "starting_structure": "a calculated one from the Alexandria database"}, "values": {"r²SCAN_gap_without_the_coupling_eV": 4.96, "r²SCAN_gap_with_the_coupling_eV": 4.95, "valence_top_at": "Γ", "conduction_bottom_at": "Γ", "valence_spin_splitting_meV": 0, "valence_spin_splitting_coefficient_α_eV_Å": 0, "conduction_spin_splitting_meV": 0, "conduction_spin_splitting_coefficient_α_eV_Å": 0}, "ground_state": {"method": "r²SCAN+rVV10", "program": "dft", "energy_above_hull_meV_per_atom": 32, "magnetic_order": "none"}, "notes_on_the_results": {"notes": ["Without the coupling, the valence edge at Γ has three levels within 115 meV. With it, the second pair of levels there lies 87 meV lower than the first, and the third 153 meV lower. The closest fit to one threefold level has a split-off energy of 80 meV. That doesn't count as a value, since without the coupling another level lies only 27 meV beyond them, and may be among those pairs.", "Without the coupling, the conduction edge isn't a threefold level that lies clear of the other bands, so it gets no split-off energy."]}, "run_times": {"this_property": ["r²SCAN single point (20 atoms, 24 k-points): 10 s on 4 vCPUs (AMD EPYC).", "r²SCAN single point (20 atoms, 90 k-points): 7 s on 16 vCPUs (AMD EPYC).", "r²SCAN single point with band energies (20 atoms, 24 k-points, bands at 65 k-points): 11 s on 16 vCPUs (AMD EPYC).", "r²SCAN single point with band energies, 2 runs (20 atoms, 24 k-points, bands at 10 k-points): 11 to 27 s each on 4 vCPUs.", "r²SCAN+SOC single point with band energies (20 atoms, 24 k-points, with a search for the band edges over many further k-points): 22 s on 16 vCPUs (AMD EPYC).", "Together these used 14 vCPU-minutes."]}}